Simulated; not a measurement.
{"formula": "PdTe2", "space_group": "P-3m1", "property": "relaxed structure and ground state", "method": {"name": "BLYP", "program": "dft", "in_general": "The crystal is relaxed with density functional theory in a plane-wave PAW code, using BLYP, a GGA functional, with spin. DFT starts from a learned potential's guess (PET-MAD or PET-OMat) where that lies near the starting structure, and from the starting structure too where the guess goes far. A few collinear magnetic orders are tried wherever a moment survives, and the relaxation keeps the starting symmetry unless such an order lowers it. All this is at 0 K, for perfectly ordered crystals, without zero-point energy, spin–orbit coupling, a Hubbard U or long-range dispersion forces."}, "structure": {"cell": {"a": 4.18, "c": 5.621}, "sites": [["Pd", "1a", 0, 0, 0], ["Te", "2d", "1/3", "2/3", 0.2476]], "relaxed_in": "BLYP", "starting_structure": "a measured one from the Crystallography Open Database", "before_relaxation": {"space_group": "P-3m1", "cell": {"a": 4.024, "c": 5.113}, "sites": [["Pd", "1a", 0, 0, 0], ["Te", "2d", "1/3", "2/3", 0.2663]]}}, "values": {"volume_Å3_per_atom": 28.35, "density_g_per_cm3": 7.06, "formation_energy_eV_per_atom": -0.247, "band_gap_eV": 0.0, "magnetic_order": "none"}, "measured": ["Measured at 113 K: a = 4.024 Å and c = 5.113 Å (Pell et al., Acta Crystallographica C, 1996; COD 2004955). The relaxed volume is 18.6% larger. In the measured cell, the relaxed fractional coordinates put every atom within 0.10 Å of its measured place. One Te atom's 3 nearest Te in the measured crystal lie at a mean of 3.33 Å, and in the relaxed one the same atoms lie at a mean of 3.72 Å. Either the calculation or the measurement may be at fault, since published coordinates are often much less sure than the cell."], "notes_on_the_results": {"notes": ["Relaxed PdTe₂: space group P-3m1, 3 atoms in the primitive cell, 28.35 Å³ per atom, 7.06 g/cm³", "Neighbours: Pd has 6 Te at 2.79 Å [PdTe₆ octahedron, angles 83 to 97°]. Te has 3 Pd at 2.79 Å.", "The strongest bonds, judged by their lengths, form layers, and the shortest contact between those is Te–Te at 3.73 Å.", "Formation energy: −0.247 eV per atom, from fcc Pd (space group Fm-3m, ferromagnetic in BLYP, unlike the real metal) and trigonal Te (space group P3_121).", "Magnetism: no moments. No lower state came from starting with parallel or opposed spins.", "Band gap (BLYP): none, so it is a metal. The density of states at the Fermi level, averaged over about 0.1 eV, is 0.50 per eV per atom."]}, "run_times": {"this_calculation": ["BLYP single point, 10 runs: from 4 s (3 atoms, 525 k-points, light settings) to 13 s (6 atoms, 243 k-points, spin-polarised, light settings) on 4 vCPUs, summing to 65 s.", "BLYP relaxation, 2 runs (3 atoms): 8 s (486 k-points, 9 steps) and 16 s (525 k-points, 6 steps) on 4 vCPUs.", "BLYP relaxation (3 atoms, 2,916 k-points, 6 steps): 12 s on 16 vCPUs (AMD EPYC).", "BLYP single point with band energies (3 atoms, 700 k-points, bands at 304 k-points): 21 s on 4 vCPUs (Intel Xeon).", "Together these used 11 vCPU-minutes."]}}